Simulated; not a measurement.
{"material": "amorphous SiO₂/largely crystalline HfO₂ with an oxide layer of 75% Al and 25% W", "family": "dipole layers between amorphous silica and largely crystalline hafnia", "design": {"dopant": "W", "codopant": "Al", "share": 75}, "added_cations_1e14_per_cm2": {"Al": 5.44, "W": 1.81}, "method": "Learned potentials made this structure. NEP89 quenched the two films, and PET-MAD relaxed them, and then, with every mass set to 25 u, melted the middle of the stack at 5000 K, held it at 3200 K for 4.5 ps, cooled it to 1400 K in 9 ps and then to 100 K, and relaxed it. r²SCAN at 500 eV (PAW, Γ point, dipole correction) then relaxed it for up to 12 steps, towards 0.12 eV/Å. Atoms tagged 0 stayed where the potentials put them, and those tagged 2 moved as one body. The undoped stacks' and crystalline oxides' values were calculated beforehand in the DFT code, with the same PAW files. A threshold shift is the vacuum step of a blank, which is the same stack with a layer of HfO₂, less this stack's.", "check_against_measurements": "This method missed its check: for six elements, differences between mean shifts were 0.32 V off, where 0.25 was allowed and predicting no change gives 0.44. That supports a large change's direction, and not its size. The other quantities are unchecked. Measured with Al alone, in other stacks: +40 mV for each 10¹⁴/cm² (Suarez-Segovia et al., IEEE Electron Device Letters), and +0.12 V for 0.56 nm of its oxide (Zheng et al., IEEE Transactions on Electron Devices, 2022). No measured shift was compared for W.", "limits": "There is no silicon channel, gate metal or fixed charge, and the layer was put at the interface by hand. The potentials have no explicit long-range electrostatics. PET-MAD's energies favour large dipoles more than r²SCAN's do, so it probably exaggerates differences between layers. The slab's free faces can set its gap. The melt's height is fixed by an assumed volume for each oxide, which the added thickness mostly repeats.", "note": "This is one small glass. Its step scatters from glass to glass by 0.6 to 1.2 V, depending on the layer, so only the mean of many is a prediction. A state's shares are as the DFT code divides it among the atoms, and another division would give other shares.", "zero_of_the_shifts": "The blank only adds HfO₂ to HfO₂, which should shift nothing, yet its vacuum step lies 0.26 ± 0.05 V from that of the stack with no layer, for an unknown cause. So the zero of these shifts is unsure by about that much, and those from the blank were mostly more negative than the measured ones.", "threshold_shift_of_all_cells_V": {"mean": 0.065, "standard_error": 0.077, "cells": 125, "mean_from_the_stack_with_no_layer": 0.329}, "r2SCAN": {"vacuum_step_hafnia_less_silica_eV": -1.494, "slab_gap_eV": 3.298, "highest_filled_state_shares": {"O": 0.94, "Si": 0.01, "Hf": 0.0, "Al": 0.04, "W": 0.0}, "lowest_empty_state_shares": {"O": 0.41, "Si": 0.01, "Hf": 0.03, "Al": 0.01, "W": 0.55}, "threshold_shift_V": 0.525, "largest_force_left_eV_per_angstrom": 0.06, "dopants": {"Al": {"effective_coordination_number": 4.0, "oxygen_bond_angstrom": 1.777, "share_of_its_oxygens_on_Si": 0.55, "share_of_its_oxygens_on_Hf": 0.25}, "W": {"effective_coordination_number": 4.08, "oxygen_bond_angstrom": 1.801, "share_of_its_oxygens_on_Si": 0.12, "share_of_its_oxygens_on_Hf": 0.25}}, "Si_O_Si_bridges": 42, "oxygens_on_one_Si": 12, "O_O_bonds": 0}, "structure_from_the_learned_potentials": {"cell_angstrom": [10.5, 10.5, 29.0], "elements": "O O O Si O O Si O O Si Si Si O O Si Si O Si O Si O Si Si Si O O Si O Si O O O Si Si O O Si O O Si O O Si O O O O O O O O O O Si O Si Si O O Si O O O O O O O O Si O O O O Hf Hf O O O O O O O O Hf Hf O O Hf O O O Hf O O O O Hf Hf O O O O Hf O Hf O O O Hf O Hf Hf O O O O O Hf Hf Hf O O O Hf Hf O O Hf O Hf O O O Hf O Hf O O O O Hf O Hf O O O O O O O O O O Al O W Al Al Al O O Al O Al O W O", "tags": "01101111001111000100001000001101110101111011110100001100111001111000101021211221222121121211111111222211122221221211122112212211122222112112221111111111111111111111111", "positions_angstrom": [[9.99, 1.163, 5.323], [6.751, 1.045, 10.792], [9.163, 1.315, 15.603], [6.334, 0.602, 7.113], [9.847, 8.014, 9.337], [6.895, 5.637, 13.433], [5.578, 4.726, 12.987], [7.483, 3.811, 18.297], [8.33, 4.993, 7.816], [7.31, 4.896, 9.08], [0.042, 1.539, 9.158], [4.402, 8.465, 9.883], [7.816, 9.108, 10.423], [0.174, 2.737, 10.204], [10.016, 8.405, 7.704], [2.273, 7.023, 6.933], [2.165, 5.665, 6.035], [7.945, 7.06, 13.269], [5.89, 4.426, 8.4], [10.462, 2.546, 6.112], [2.137, 4.033, 8.105], [7.879, 7.685, 5.89], [4.14, 5.612, 11.284], [8.198, 4.75, 6.199], [9.816, 9.944, 7.203], [5.176, 10.099, 6.561], [4.969, 8.501, 6.783], [7.59, 0.715, 6.095], [9.705, 2.836, 15.745], [7.416, 6.484, 9.644], [8.616, 7.689, 7.328], [8.796, 6.6, 14.552], [9.931, 4.133, 10.553], [8.459, 7.637, 10.22], [2.608, 6.528, 8.458], [5.485, 4.601, 11.342], [9.007, 10.452, 5.878], [4.175, 5.635, 12.978], [2.865, 4.981, 10.549], [7.749, 0.123, 9.881], [10.17, 0.049, 17.892], [3.49, 7.952, 6.339], [6.632, 9.43, 14.849], [8.642, 7.154, 11.814], [9.206, 0.747, 9.638], [2.2, 0.316, 11.726], [8.546, 9.016, 5.126], [8.315, 4.092, 10.127], [6.987, 0.029, 8.478], [0.841, 7.789, 6.983], [8.214, 6.169, 5.356], [1.482, 3.083, 5.752], [5.183, 9.491, 10.897], [5.196, 0.63, 11.05], [6.249, 7.796, 6.045], [5.566, 3.624, 7.001], [1.939, 5.206, 9.224], [7.072, 8.362, 13.686], [1.368, 0.616, 9.208], [2.477, 4.132, 6.52], [10.492, 2.224, 7.695], [5.559, 3.487, 14.026], [2.92, 9.124, 9.734], [3.996, 1.038, 9.988], [4.457, 7.048, 10.668], [5.664, 2.043, 7.313], [4.088, 3.887, 6.372], [4.992, 8.235, 8.372], [2.577, 0.165, 10.183], [6.736, 4.058, 5.952], [0.379, 5.236, 9.71], [9.41, 3.754, 5.769], [3.55, 0.37, 21.86], [9.008, 0.341, 19.773], [2.138, 5.627, 22.345], [3.619, 0.769, 14.584], [2.396, 5.664, 20.181], [8.759, 2.128, 23.824], [8.76, 9.124, 23.826], [4.931, 5.602, 19.913], [1.023, 0.377, 22.059], [6.274, 3.878, 22.06], [0.701, 9.128, 23.871], [6.379, 5.673, 18.432], [10.054, 0.376, 23.452], [4.879, 2.182, 19.774], [10.112, 5.372, 19.565], [2.139, 9.126, 22.345], [5.098, 9.076, 15.375], [8.76, 5.628, 23.827], [1.251, 5.671, 16.378], [8.813, 3.775, 19.766], [7.614, 2.053, 20.224], [7.64, 9.173, 20.103], [7.656, 5.599, 20.193], [2.475, 9.043, 13.625], [3.85, 7.392, 19.754], [6.348, 9.072, 18.463], [8.802, 7.371, 21.867], [3.509, 9.124, 23.818], [8.802, 0.372, 21.868], [0.7, 2.128, 23.872], [1.18, 9.118, 18.465], [4.96, 9.121, 20.008], [1.231, 5.8, 18.424], [6.275, 0.379, 22.059], [3.549, 3.874, 21.862], [1.021, 3.877, 22.057], [4.802, 7.377, 23.446], [10.469, 7.454, 18.191], [7.39, 9.128, 22.352], [2.137, 2.128, 22.344], [10.196, 9.157, 20.003], [5.948, 2.127, 23.873], [8.473, 3.832, 15.511], [7.573, 9.383, 16.213], [2.282, 0.479, 18.352], [4.802, 0.376, 23.445], [10.054, 3.876, 23.451], [1.119, 2.122, 18.495], [2.401, 2.172, 20.235], [1.024, 7.376, 22.058], [6.275, 7.378, 22.061], [3.7, 3.906, 19.709], [4.802, 3.876, 23.446], [5.949, 5.626, 23.874], [7.685, 7.333, 18.272], [6.193, 2.099, 18.232], [5.204, 7.421, 18.151], [7.389, 2.128, 22.351], [3.507, 2.125, 23.815], [3.509, 5.628, 23.816], [0.702, 5.626, 23.871], [10.054, 7.376, 23.451], [2.416, 9.147, 20.167], [9.074, 7.345, 19.693], [3.551, 7.372, 21.86], [7.701, 0.561, 18.143], [2.158, 3.876, 18.33], [8.799, 3.875, 21.868], [7.389, 5.628, 22.353], [5.949, 9.129, 23.873], [3.787, 0.373, 19.737], [6.37, 5.369, 16.244], [2.006, 9.404, 16.376], [2.471, 7.422, 18.282], [4.759, 1.326, 12.477], [0.393, 3.144, 14.733], [10.261, 3.014, 17.309], [2.307, 2.916, 12.842], [3.615, 4.442, 15.565], [10.155, 2.109, 19.85], [4.962, 4.0, 17.953], [7.776, 5.311, 15.157], [6.574, 0.405, 14.262], [3.243, 9.411, 15.092], [0.878, 3.793, 13.208], [8.756, 0.138, 16.739], [5.227, 3.982, 16.116], [10.098, 4.289, 12.128], [3.24, 7.315, 15.313], [5.382, 1.643, 14.391], [5.165, 0.252, 18.148], [2.968, 1.373, 12.86], [1.527, 5.476, 13.631], [2.477, 5.742, 15.094], [5.649, 2.251, 16.19]]}, "structure_after_r2SCAN": {"cell_angstrom": [10.5, 10.5, 29.0], "elements": "O O O Si O O Si O O Si Si Si O O Si Si O Si O Si O Si Si Si O O Si O Si O O O Si Si O O Si O O Si O O Si O O O O O O O O O O Si O Si Si O O Si O O O O O O O O Si O O O O Hf Hf O O O O O O O O Hf Hf O O Hf O O O Hf O O O O Hf Hf O O O O Hf O Hf O O O Hf O Hf Hf O O O O O Hf Hf Hf O O O Hf Hf O O Hf O Hf O O O Hf O Hf O O O O Hf O Hf O O O O O O O O O O Al O W Al Al Al O O Al O Al O W O", "tags": "01101111001111000100001000001101110101111011110100001100111001111000101021211221222121121211111111222211122221221211122112212211122222112112221111111111111111111111111", "positions_angstrom": [[9.99, 1.163, 5.323], [6.801, 1.032, 10.756], [9.359, 1.364, 15.292], [6.334, 0.602, 7.113], [9.904, 8.01, 9.306], [7.065, 5.606, 13.164], [5.75, 4.699, 12.76], [7.58, 3.694, 17.846], [8.33, 4.993, 7.816], [7.31, 4.896, 9.08], [0.061, 1.531, 9.144], [4.394, 8.475, 9.862], [7.843, 9.073, 10.381], [0.163, 2.721, 10.202], [10.016, 8.405, 7.704], [2.273, 7.023, 6.933], [2.165, 5.665, 6.035], [8.086, 7.034, 13.062], [5.89, 4.426, 8.4], [10.462, 2.546, 6.112], [2.137, 4.033, 8.105], [7.879, 7.685, 5.89], [4.184, 5.595, 11.175], [8.198, 4.75, 6.199], [9.816, 9.944, 7.203], [5.176, 10.099, 6.561], [4.969, 8.501, 6.783], [7.59, 0.715, 6.095], [9.808, 2.893, 15.542], [7.42, 6.488, 9.622], [8.616, 7.689, 7.328], [8.878, 6.644, 14.393], [9.926, 4.122, 10.541], [8.513, 7.62, 10.14], [2.608, 6.528, 8.458], [5.562, 4.63, 11.128], [9.007, 10.452, 5.878], [4.318, 5.575, 12.864], [2.89, 4.948, 10.509], [7.79, 0.093, 9.855], [10.345, -0.002, 17.447], [3.49, 7.952, 6.339], [6.783, 9.398, 14.484], [8.863, 7.102, 11.665], [9.252, 0.698, 9.619], [2.219, 0.354, 11.647], [8.546, 9.016, 5.126], [8.311, 4.09, 10.126], [6.987, 0.029, 8.478], [0.841, 7.789, 6.983], [8.214, 6.169, 5.356], [1.482, 3.083, 5.752], [5.195, 9.494, 10.866], [5.235, 0.631, 10.94], [6.249, 7.796, 6.045], [5.566, 3.624, 7.001], [1.935, 5.205, 9.212], [7.13, 8.304, 13.329], [1.4, 0.634, 9.142], [2.477, 4.132, 6.52], [10.492, 2.224, 7.695], [5.759, 3.442, 13.758], [2.918, 9.127, 9.7], [4.036, 1.021, 9.879], [4.439, 7.063, 10.642], [5.664, 2.043, 7.313], [4.088, 3.887, 6.372], [4.992, 8.235, 8.372], [2.603, 0.179, 10.112], [6.736, 4.058, 5.952], [0.379, 5.227, 9.707], [9.41, 3.754, 5.769], [3.655, 0.229, 21.374], [9.142, 0.195, 19.317], [2.242, 5.485, 21.859], [3.69, 0.675, 14.371], [2.502, 5.516, 19.702], [8.863, 1.987, 23.338], [8.865, 8.983, 23.34], [5.031, 5.467, 19.501], [1.127, 0.236, 21.573], [6.378, 3.737, 21.574], [0.805, 8.986, 23.385], [6.481, 5.542, 18.045], [10.159, 0.235, 22.966], [4.977, 2.041, 19.371], [10.231, 5.274, 19.15], [2.243, 8.985, 21.859], [5.293, 9.075, 15.128], [8.864, 5.487, 23.341], [1.473, 5.658, 15.94], [9.008, 3.616, 19.212], [7.726, 1.928, 19.722], [7.752, 9.035, 19.63], [7.783, 5.466, 19.716], [2.846, 8.878, 13.198], [3.957, 7.256, 19.293], [6.46, 8.926, 18.01], [8.906, 7.23, 21.381], [3.613, 8.983, 23.332], [8.907, 0.231, 21.382], [0.805, 1.986, 23.386], [1.301, 8.966, 17.985], [5.076, 8.982, 19.551], [1.335, 5.654, 17.968], [6.379, 0.238, 21.573], [3.654, 3.733, 21.376], [1.126, 3.735, 21.571], [4.906, 7.235, 22.96], [10.584, 7.311, 17.718], [7.495, 8.986, 21.866], [2.241, 1.986, 21.858], [10.316, 9.015, 19.514], [6.053, 1.986, 23.387], [8.581, 3.829, 15.169], [7.814, 9.316, 15.755], [2.433, 0.334, 17.86], [4.906, 0.234, 22.959], [10.159, 3.735, 22.965], [1.247, 1.958, 18.078], [2.494, 2.021, 19.744], [1.128, 7.235, 21.572], [6.38, 7.237, 21.575], [3.803, 3.773, 19.242], [4.906, 3.735, 22.96], [6.053, 5.485, 23.388], [7.803, 7.194, 17.792], [6.339, 1.967, 17.887], [5.318, 7.283, 17.725], [7.493, 1.987, 21.865], [3.612, 1.984, 23.329], [3.614, 5.487, 23.33], [0.806, 5.484, 23.385], [10.159, 7.235, 22.965], [2.53, 9.014, 19.688], [9.188, 7.195, 19.215], [3.656, 7.231, 21.374], [7.852, 0.441, 17.696], [2.258, 3.719, 17.855], [8.904, 3.734, 21.382], [7.494, 5.486, 21.867], [6.053, 8.988, 23.387], [3.913, 0.223, 19.265], [6.434, 5.289, 15.89], [2.054, 9.221, 15.887], [2.584, 7.278, 17.831], [4.791, 1.385, 12.326], [0.603, 3.258, 14.691], [10.192, 3.08, 17.18], [2.38, 2.946, 12.719], [3.742, 4.295, 15.226], [10.306, 1.921, 19.467], [5.078, 3.855, 17.566], [7.883, 5.312, 14.901], [6.724, 0.358, 13.866], [3.423, 9.273, 14.741], [0.968, 3.835, 13.09], [8.929, 0.09, 16.307], [5.366, 3.851, 15.746], [10.088, 4.264, 12.118], [3.566, 7.225, 15.02], [5.52, 1.573, 14.085], [5.315, 0.128, 17.726], [3.009, 1.397, 12.761], [1.697, 5.522, 13.277], [2.743, 5.686, 14.7], [5.791, 2.124, 15.833]]}, "run_times": ["melt and quench of 2 cells with the learned potential PET-MAD, 64 runs (167 atoms): 2,477 to 5,431 s each on 4 vCPUs (AMD EPYC, Intel Xeon).", "r²SCAN relaxation, 128 runs (167 atoms): 90 to 1,024 s each on 16 vCPUs (AMD EPYC, Intel Xeon).", "HSE06 single point, 4 runs (167 atoms): 403 to 511 s each on 16 vCPUs (AMD EPYC)."]}